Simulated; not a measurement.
{"formula": "Hf6CoRu5", "space_group": "Immm", "property": "relaxed structure and formation energy", "method": {"name": "r²SCAN", "program": "dft", "known_error": "On magnetic metals in our tests, it missed measured formation enthalpies by 0.08 eV per atom and volumes by 2% on average. Its competing phases and elements may have used any of our builds. Put on one zero, their energies agreed within 0.13 meV per atom in nine of ten, but about one magnetic run in fifty ended in another state."}, "notes": ["A learned potential took the relaxation's first steps, and DFT finished it. No distortion of lower symmetry was looked for, except any that an order of spins or orbitals brings, so the crystal may be unstable against one.", "The values with spin–orbit coupling rest on a further run, with no atom moved and the spins started along c. All the others leave it out.", "The hull is built from a list of measured and predicted phases of these elements, in the same method. Most of those were relaxed by a learned potential and then loosely by DFT, which in a few left the potential's cell as it was.", "In our tests the cohesive energies of 22 transition metals missed by 0.4 eV per atom on average, and a compound carries its elements' errors in proportion.", "The states at the Fermi level are averaged over about 0.1 eV.", "A label such as Hf1 counts that element's sites, in the structure's order.", "The formation energy is relative to hcp Hf, ferromagnetic fcc Co (lower in r²SCAN than its usual form) and hcp Ru.", "Our list of phases has no other structure of this formula, so none was compared.", "r²SCAN puts the magnetic metals Cr, Fe and Co too low in energy beside many of their compounds, so one that has been made can seem unstable, most of all where that element is among its competing phases. In our tests, the formation energies of CoSb, Co₂P, Zr₂Co, HfCo₂, FeGe, FeSi and Cr₃Si lay about 0.1 to 0.2 eV per atom above measured ones, but those of Pt's alloys with Cr or Fe (CrPt₃, FePt, FePt₃ and Fe₃Pt) lay about as far below.", "r²SCAN can give a metal moments that are too large, or that the real one lacks, and can choose the wrong order."], "caution": "Some of these results are doubtful; see the notes after them.", "values": {"formation_energy_eV_per_atom": -0.77, "energy_above_hull_meV_per_atom": 19, "cohesive_energy_eV_per_atom": 6.97, "band_gap_eV": 0.0, "states_at_fermi_level_per_eV_per_atom": 0.36, "unenhanced_sommerfeld_coefficient_mJ_per_K2_per_mol_of_atoms": 0.85, "density_g_per_cm3": 13.51, "volume_Å3_per_atom": 16.75, "magnetic_order": "antiferromagnetic", "kind_of_order_is_decided_in_this_method": false, "net_moment_μB_per_formula_unit": 0.0, "formation_energy_with_spin_orbit_eV_per_atom": -0.78, "band_gap_with_spin_orbit_eV": 0.0, "states_at_fermi_level_with_spin_orbit_per_eV_per_atom": 0.35, "dimensions_of_bonding": 3, "is_polar": false, "nearest_neighbours_Å": {"Hf–Co": 2.78, "Hf–Ru": 2.79}, "neighbours": {"Hf1": "2 Co at 2.78 Å, 6 Ru (2 at 2.79 and 4 at 2.80 Å) and 6 Hf (1 at 3.19, 4 at 3.22 and 1 at 3.24 Å)", "Hf2": "1 Co at 2.78 Å, 7 Ru (3 at 2.79, 3 at 2.80 and 1 at 2.81 Å) and 6 Hf at 3.20 to 3.24 Å", "Co": "8 Hf at 2.78 Å and 6 Ru (2 at 3.22 and 4 at 3.23 Å)", "Ru1": "8 Hf (4 at 2.79 and 4 at 2.80 Å), 2 Co at 3.22 Å and 4 Ru at 3.22 Å", "Ru2": "8 Hf (6 at 2.79 and 2 at 2.81 Å), 4 Ru (2 at 3.22 and 2 at 3.23 Å) and 2 Co at 3.23 Å", "Ru3": "8 Hf at 2.80 Å and 6 Ru (4 at 3.22 and 2 at 3.23 Å)"}, "lowest_mixture_of_other_formulas": [{"formula": "HfRu", "space_group": "Pm-3m", "share_of_atoms": 0.833, "formation_energy_eV_per_atom": -0.864, "structure_is_from": "the Materials Project"}, {"formula": "HfCo", "space_group": "Pm-3m", "share_of_atoms": 0.167, "formation_energy_eV_per_atom": -0.412, "structure_is_from": "the Materials Project"}], "energy_above_that_mixture_meV_per_atom": 19}, "structure": {"cell": {"a": 4.563, "b": 6.433, "c": 13.696}, "sites": [["Hf", "4g", 0, 0.2478, 0], ["Hf", "8l", 0, 0.2513, 0.3342], ["Co", "2b", 0, 0.5, 0.5], ["Ru", "2c", 0.5, 0.5, 0], ["Ru", "4i", 0, 0, 0.1667], ["Ru", "4j", 0.5, 0, 0.3336]], "relaxed_in": "r²SCAN", "before_relaxation": {"source": "a calculated one from the Alexandria database", "space_group": "Immm", "cell": {"a": 4.582, "b": 6.442, "c": 13.73}, "sites": [["Hf", "4g", 0, 0.2476, 0], ["Hf", "8l", 0, 0.2513, 0.3344], ["Co", "2b", 0, 0.5, 0.5], ["Ru", "2c", 0.5, 0.5, 0], ["Ru", "4i", 0, 0, 0.1665], ["Ru", "4j", 0.5, 0, 0.3337]]}}, "notes_on_the_results": {"notes": ["The relaxed crystal is itself among the listed phases, one from Alexandria.", "The magnetic order is undecided, since the lowest states are too close to rank with confidence."]}, "run_times": {"relaxation_and_ground_state": ["The learned potential PET-OMat, first guess at the structure, which DFT may not use (12 atoms): 11 s on 4 vCPUs (AMD EPYC).", "r²SCAN single point, 3 runs (12 atoms): from 25 s (160 k-points, light settings) to 46 s (160 k-points, spin-polarised, light settings) on 4 vCPUs (Intel Xeon), summing to 1.7 min.", "r²SCAN single point, 13 runs (spin-polarised): from 10 s (12 atoms, 240 k-points, light settings) to 2.3 min (48 atoms, 144 k-points) on 16 vCPUs, summing to 10 min.", "r²SCAN relaxation, 4 runs (spin-polarised): from 18 s (12 atoms, 192 k-points, 5 steps) to 4.0 min (24 atoms, 288 k-points, 4 steps) on 16 vCPUs, summing to 6.6 min.", "r²SCAN single point with band energies (24 atoms, 288 k-points, bands at 138 k-points, spin-polarised): 4.7 min on 16 vCPUs (Intel Xeon).", "r²SCAN single point with density of states (24 atoms, 64 k-points, 512-point k-mesh for the density of states, spin-polarised): 66 s on 16 vCPUs (Intel Xeon).", "r²SCAN+SOC single point with density of states (24 atoms, 64 k-points, 512-point k-mesh for the density of states): 4.2 min on 16 vCPUs (AMD EPYC).", "Together these used 7.2 vCPU-hours."]}}